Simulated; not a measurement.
{"formula": "MgTe", "space_group": "P6_3/mmc", "property": "point defect", "of": {"defect": "O on Te's site"}, "method": {"name": "DD-RSH-CAM supercell at one k-point, with the atoms held where r²SCAN+rVV10 left them after a search in PBEsol, and corrected for its size", "program": "VASP 6.6.1, with our DFT code for the band gap and the permittivities, and pydefect 0.10.1 for the correction", "known_error": "This sort of defect wasn't checked systematically, but donors' levels deeper than 0.1 eV were 0.4 eV from measured ones on average, and anion vacancies' 0.2 eV."}, "notes": ["Charges from +2 to −2 were calculated, in a supercell of 48 atoms whose images lie 10.8 Å apart. There, at one mean-value k-point, away from Γ, VASP relaxed 17 defect structures with PBEsol, and then, with r²SCAN+rVV10, the best at each charge that the defect held. A relaxation stops, often at its first step in the second functional, once it is predicted to gain under 4 meV more in the first or 8 meV in the second, and that gain is counted. One that runs out of steps may have up to 50 meV left. The size correction (after Kumagai and Oba) uses a static permittivity of 16.5 to 19.9 by axis.", "An electron that might trap itself beside it wasn't sought. Only the nearest neighbours are listed, so longer bonds may be left out.", "The remaining notes are on the crystal's structure and ground state.", "The gap in r²SCAN+rVV10 is typically 20 to 30% too narrow, by our tests.", "With spin–orbit coupling a gap in r²SCAN+rVV10 is usually too narrow, so it needn't be nearer the real one than the gap without."], "caution": "Some of these results are doubtful; see the notes after them.", "structure": {"cell": {"a": 4.191, "c": 6.839}, "sites": [["Mg", "2a", 0, 0, 0], ["Te", "2c", "1/3", "2/3", 0.25]], "relaxed_in": "r²SCAN+rVV10", "starting_structure": "a calculated one from the Open Quantum Materials Database"}, "values": {"host_band_gap_eV": 1.68, "stable_charges": [0], "transition_levels": []}, "ground_state": {"method": "r²SCAN+rVV10", "program": "our DFT code", "energy_above_hull_meV_per_atom": 23, "magnetic_order": "none"}, "notes_on_the_results": {"notes": ["VASP then ran DD-RSH-CAM on three of the defect's structures and on the perfect cell, with the atoms held. Those are the states that were stable in r²SCAN or might become so, and the hybrid hasn't tested any other charge. The valence-band top is the perfect cell's highest level, moved by r²SCAN's step from its k-point to the true top, and the gap of 1.7 eV is DD-RSH-CAM's by our DFT code. These values leave out spin–orbit coupling, which narrows the ground state's gap by 0.25 eV. DD-RSH-CAM's share of exact exchange falls from 100% at short range to 13% at long range, which is the inverse of the crystal's electronic permittivity, and is half way between at 0.4 Å.", "The defect is neutral at every Fermi level, with no level found in the gap. No positive state was found to be stable in the gap. No negative state was found to be stable in the gap (though the crossing (0/−1) lies only 0.38 eV inside the conduction band).", "Counting from the valence-band top, the study from r²SCAN+rVV10's energies, in HSE06's gap of 1.5 eV, has (+1/0) at 0.13 eV. That puts (+1/0) 1.38 eV below HSE06's conduction-band bottom. That study's energy at a charge of +1 isn't plain r²SCAN's, whose self-interaction tends to spread a carrier. The trapped hole's energy is taken from its orbital, as calculated in the same structure without that carrier.", "At a charge of 0, it has 4 Mg at 2.04 to 2.10 Å, where Te had 6 Mg at 2.96 Å (of which 2 Mg are now 3.85 to 3.87 Å away), and lies 0.7 Å off the site, and 3 Mg atoms have moved 0.8 to 1.0 Å towards the defect's site.", "In DD-RSH-CAM some of the charge is in a band at a charge of +1, so that state is left out.", "These further numbers aren't settled. A state at a charge of +1 isn't counted, since some of the charge is in a band. If it is counted, then by DD-RSH-CAM's own states, at +1, 0 and −1, (+1/0) lies 0.11 eV above the valence-band top. The energy of so spread a hole depends on the cell. At its one k-point, the perfect crystal's highest filled level lies 0.18 eV below the valence-band top, and the hole gains up to 0.22 eV by exchange with itself.", "The remaining notes are on the crystal's structure and ground state.", "The crystal lies 23 meV per atom above another structure of this formula, a measured one (COD 1538744) in space group P6_3mc."]}, "run_times": {"this_property": ["Our DFT code, r²SCAN DFPT permittivity and Born charges with their ground state (4 atoms, 196 k-points, 600-point k-mesh for the density and further k-points of its own for the field's response): 27 s on 4 vCPUs (AMD EPYC).", "Our DFT code, RPA@r²SCAN dielectric matrix at one q-point with its ground state (4 atoms, 2×2×2 k-mesh, 934 empty bands, 150 eV screening cutoff): 8 s on 16 vCPUs (AMD EPYC).", "Our DFT code, DD-RSH-CAM single point (4 atoms, 196 k-points): 18 s on 16 vCPUs (AMD EPYC).", "Our DFT code, DD-RSH-CAM's screened stand-in single point with band energies (4 atoms, 196 k-points, bands at 2 k-points): 28 s on 16 vCPUs (AMD EPYC).", "Our DFT code, r²SCAN single point, 2 runs (4 atoms): 4 s (144 k-points) and 6 s (486 k-points) on 4 vCPUs (AMD EPYC).", "Our DFT code, r²SCAN single point with band energies, 3 runs (4 atoms): from 3 s (144 k-points, bands at 21 k-points) to 7 s (144 k-points, bands at 65 k-points) on 4 vCPUs (AMD EPYC), summing to 15 s.", "Our DFT code, HSE06 single point with band energies (4 atoms, 196 k-points, bands at 2 k-points): 23 s on 16 vCPUs (AMD EPYC).", "Our DFT code, r²SCAN DFPT Γ-point phonons, permittivity and Born charges with their ground state (4 atoms, 196 k-points, 600-point k-mesh for the density and further k-points of its own for the field's response): 49 s on 4 vCPUs (AMD EPYC).", "pydefect, finite-size charge corrections, 24 runs: 2 to 4 s each on 4 vCPUs, summing to 54 s.", "Its runs, timed or not, include those on the perfect crystal, and the semilocal search for the defect's structures."]}}